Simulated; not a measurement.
{"formula": "Zr3PN", "space_group": "Cmcm", "property": "optical response and colour of a metal", "method": {"name": "r²SCAN", "program": "dft", "known_error": "In our tests on 21 metals, its reflectance near 633 nm missed the measured one by 4 percentage points in the median, but by 19 to 28 in copper, TiN and AuAl₂, and in an earlier test by 38 in VN."}, "notes": ["The spectrum is that of independent particles, without local fields or spin–orbit coupling. The free electrons' damping isn't calculated, but taken as 0.1 eV. The transitions between bands are smeared by 0.1 eV, and their lifetimes, which would smooth peaks and dips, are left out.", "A reflectance is a flat surface's at normal incidence, and the colour is that of its mirror reflection in daylight. They and ε are means over polarisations. The film is free-standing and has that mean ε, and the sunlight is AM1.5G. The sphere is far smaller than the wavelength, and a value for a range is a mean over photon energy.", "The lowest plasmon is taken as the first energy at which ε₁ rises through zero with an ε₂ under 2, or under 5 if that zero is sharp. The strongest peak of energy loss can lie far higher. Over 8 eV ε₁ often grazes zero, so the plasmon can be many eV wide, and another zero could have counted. Its energy hasn't been tested against measurement."], "values": {"unscreened_plasma_energy_of_free_electrons_eV": 3.14, "least_unscreened_plasma_energy_over_polarisations_eV": 2.09, "polarisation_of_plasmon_and_onset": "along c", "lowest_plasmon_eV": 18.87, "interband_onset_eV": null, "reflectance_percent": {"450 nm": 49, "550 nm": 54, "633 nm": 55, "650 nm": 56}, "permittivity_at_633_nm": {"ε1": -1.6, "ε2": 20}, "interband_ε2": {"0.5 eV": 44, "0.75 eV": 44, "1 eV": 42, "1.25 eV": 32, "1.5 eV": 28, "2 eV": 20, "3 eV": 10, "5 eV": 8.3}, "plasmonic_quality_−ε1/ε2_at_633_nm": 0.08, "colour_CIELAB": {"L*": 78, "a*": 0, "b*": 5, "C*": 5}, "sunlight_absorbed_by_an_opaque_piece_percent": 43, "daylight_through_a_10_nm_film_percent": 25, "width_of_hyperbolic_range_eV": 0.0, "absorption_of_a_small_sphere_in_water_um2_per_um3": {"400 to 700 nm": 18, "700 to 1350 nm": 4.6}, "mean_interband_ε2_from_800_to_2500_nm": 38}, "structure": {"cell": {"a": 3.452, "b": 11.055, "c": 8.421}, "sites": [["Zr", "4c", 0, 0.0639, 0.25], ["Zr", "8f", 0, 0.3654, 0.0574], ["P", "4c", 0, 0.7445, 0.25], ["N", "4a", 0, 0, 0]], "relaxed_in": "r²SCAN", "starting_structure": "a calculated one from the Alexandria database"}, "ground_state": {"method": "r²SCAN", "program": "dft", "energy_above_hull_meV_per_atom": 0, "magnetic_order": "none"}, "notes_on_the_results": {"notes": ["The free electrons' plasma energy is 3.14 eV (3.4 along a, 2.1 along b and 3.6 along c). The plasmon is given for light polarised along c, where the crystal conducts best. That polarisation's ε₁ first rises through zero at 0.71 eV, but with an ε₂ of 42 that is too damped to count as a plasmon. The lowest zero that is sharp, or has little loss, is the plasmon at 18.87 eV.", "For light polarised along c, the ε₂ of the transitions between bands is already over 1 at 0.3 eV, the lowest energy that is looked at, so no onset is given. A clear window, in which it stays under 1 just above the plasmon, is looked for only where the plasmon lies under 5 eV.", "At 633 nm, by axis, ε is 1.2 + 21i along a, −0.35 + 18i along b and −5.5 + 21i along c. Depending on the polarisation, it reflects 53% along a, 53% along b and 60% along c, a contrast of 7 points.", "The absorption of a small sphere of it in water has no strong, clear peak between 0.5 and 5 eV, but rises to 45 μm² per μm³ by 5 eV. The sphere's plasmon needs ε₁ near −3.5 and a small ε₂.", "From 1.03 eV to 1.75 eV, ε₁ is negative for one polarisation and positive for another, and that is the widest of several such stretches. But to count as hyperbolic it has to be larger in size than ε₂ in both, and no such range is 0.05 eV wide. Within that stretch it comes nearest at 1.24 eV, where ε is 5.5 + 28i along a, −5.8 + 36i along b and 3.5 + 34i along c."]}, "run_times": {"this_property": ["r²SCAN single point with independent-particle optics (10 atoms, 432 k-points, 216-point k-mesh for the optics, 126 bands, k·p interpolation between the k-points): 79 s on 4 vCPUs (AMD EPYC)."]}}